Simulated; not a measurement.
{"formula": "Cs6O2Te", "space_group": "P31m", "property": "effective masses", "method": {"name": "r²SCAN+rVV10 without spin–orbit coupling or phonons, as the bare bands' conductivity masses, averaged over each edge's carriers at 300 K", "program": "The DFT code and BoltzTraP2 26.3.1", "known_error": "We have no test on bands as narrow as its holes', whose masses depend strongly on the functional, and whose real carriers often hop as small polarons, while in our tests the electrons' masses of 12 semiconductors were 8% off HSE06's."}, "notes": ["A carrier's mass is the harmonic mean over directions.", "The distance to the next band is the least at one k-point, among the states within 0.1 eV of the edge.", "Spin–orbit coupling on its heavy atoms can change the masses markedly.", "Coordinates of k are in the reciprocal axes of the conventional cell.", "The remaining notes are on the crystal's structure and ground state.", "The gap in r²SCAN+rVV10 is typically 20 to 30% too narrow, by our tests."], "caution": "Some of these results are doubtful; see the notes after them.", "values": {"electron_mass_mₑ": 0.37, "electron_masses_by_direction_mₑ": {"in the ab plane": 0.38, "along c": 0.34}, "electron_density_of_states_mass_mₑ": 0.36, "effective_density_of_conduction_states_at_300_K_per_cm3": 5.5e+18, "conduction_bottom_at": "Γ", "distance_to_the_next_conduction_band_eV": 0.93, "hole_mass_mₑ": 5.8, "hole_masses_by_direction_mₑ": {"in the ab plane": 11, "along c": 3.1}, "hole_density_of_states_mass_mₑ": 13, "effective_density_of_valence_states_at_300_K_per_cm3": 1.1e+21, "valence_top_at": "near k = (0.2, 0.07, 0)", "distance_to_the_next_valence_band_eV": 0.0}, "structure": {"cell": {"a": 7.496, "c": 7.599}, "sites": [["Cs", "3c", 0.423, 0, 0], ["Cs", "3c", 0.5362, 0, 0.4652], ["O", "2b", "1/3", "2/3", 0.2275], ["Te", "1a", 0, 0, 0.7006]], "relaxed_in": "r²SCAN+rVV10", "starting_structure": "a calculated one, made by putting other elements into a structure from the Materials Project or the Crystallography Open Database and relaxing it with the learned potential PET-OMat"}, "ground_state": {"method": "r²SCAN+rVV10", "program": "dft", "energy_above_hull_meV_per_atom": 53, "magnetic_order": "none"}, "notes_on_the_results": {"notes": ["HSE06 puts the valence top at K, so the holes' masses may differ from these.", "The remaining notes are on the crystal's structure and ground state.", "Started from a learned potential's guess instead, DFT relaxes the crystal into another form, with space group P31m and 38.29 Å³ per atom, which is 5 meV per atom lower."]}, "run_times": {"this_property": ["r²SCAN+rVV10 single point with band energies, 2 runs (9 atoms, 3×3×3 k-mesh): 10 s (bands at 24 k-points) and 15 s (bands at 1 k-point) on 4 vCPUs (Intel Xeon).", "r²SCAN+rVV10 single point with band energies, 5 runs (9 atoms, 3×3×3 k-mesh): from 12 s (bands at 50 k-points) to 39 s (bands at 320 k-points) on 16 vCPUs (Intel Xeon), summing to 2.0 min.", "BoltzTraP2, band interpolation and Boltzmann transport (9 atoms, 9 bands, 455 irreducible k-points): 12 s on 4 vCPUs (AMD EPYC).", "Together these used 34 vCPU-minutes."]}}